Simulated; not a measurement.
{"formula": "Li2CaMnI6", "space_group": "R3", "property": "orbital make-up of the electronic states", "method": {"name": "r²SCAN+U+rVV10 (U = 1.7 eV on Mn), with Löwdin's projections of the states", "program": "our DFT code", "known_error": "In our tests on eleven compounds of Cr to Ni, VASP's U, which acts on other orbitals than our DFT code's, gave the d states 1 to 9 points more of the valence edge, in one made the lowest empty state another band's, and moved the d states' centre up by up to 0.4 eV and the anion's p down by up to 0.6 in the five where those were compared, while another choice of orbitals often changes a share by 10 to 60% of itself."}, "notes": ["Our DFT code projects the states on free atoms' orbitals, made orthogonal by Löwdin's method, and our own script averages over energy, so counts and shares are approximate.", "A shell's centre is the mean energy of the middle 80% of its filled states, over all its element's atoms, and its marks are the means around their 10% and 90% points. Its count includes its share of the bonds, so a formally empty shell has one too.", "Energies are from the valence-band top, and states are counted down to −12 eV, or −17 for I 5p. A shell may have gaps between its marks, so its centre is a mean and needn't be a level. Weight in a distant band can pull a mark far out, and the centre too.", "The U lowers the filled states of the shell that it acts on and raises the empty ones, so these figures depend on its size.", "The shares of the highest filled and the lowest empty state are means over any states that are degenerate with them. Those within 0.3 eV can differ, since a flatter band nearby can outweigh that state.", "The rest of the states lies in shells that aren't named, such as most elements' outer s, or in no orbital, as between the atoms. Most metals' empty p shells aren't projected on, so their neighbours' counts and shares take in part of that weight.", "The empty d shell of Ca is projected on for the shares, and not for the counts.", "The d shell of Ca is wide enough to take in part of the neighbours' states, so its weight in the filled states can be too high.", "These states are calculated without spin–orbit coupling, which would split I 5p.", "The remaining notes are on the crystal's structure and ground state.", "In our tests on five chlorides and bromides, the gap in r²SCAN with a U was up to 1.5 eV too narrow.", "With spin–orbit coupling a gap in r²SCAN+U+rVV10 is usually too narrow, so it needn't be nearer the real one than the gap without.", "r²SCAN+U+rVV10 can choose the wrong magnetic order, or give one to a crystal that really has none."], "caution": "The crystal's structure or ground state is in some doubt; see the notes after the results.", "structure": {"cell": {"a": 7.429, "c": 20.612}, "sites": [["Li", "3a", 0, 0, 0], ["Li", "3a", 0, 0, 0.4981], ["Ca", "3a", 0, 0, 0.1836], ["Mn", "3a", 0, 0, 0.6823], ["I", "9b", 0.0046, 0.3358, 0.7557], ["I", "9b", 0.0152, 0.6959, 0.594]], "relaxed_in": "r²SCAN+U+rVV10 (U = 1.7 eV on Mn)", "starting_structure": "a calculated one from the Alexandria database"}, "values": {"filled_shells": {"Mn 3d": {"electrons_per_atom": 5.3, "centre_eV": -3.7, "lower_mark_eV": -4.0, "upper_mark_eV": -1.7}, "I 5p": {"electrons_per_atom": 5.6, "centre_eV": -1.42, "lower_mark_eV": -2.9, "upper_mark_eV": -0.3}}, "shares_within_0.3_eV_of_the_valence_band_top_percent": {"I 5p": 93, "Mn 3d": 5, "Ca 3d": 1, "the rest": 1}, "shares_within_0.3_eV_of_the_conduction_band_bottom_percent": {"Mn 3d": 74, "Ca 3d": 7, "I 5p": 4, "the rest": 16}, "shares_of_the_highest_filled_state_percent": {"I 5p": 94, "Mn 3d": 4, "the rest": 1}, "shares_of_the_lowest_empty_state_percent": {"Mn 3d": 35, "Ca 3d": 19, "I 5p": 8, "the rest": 38}}, "ground_state": {"method": "r²SCAN+U+rVV10", "program": "our DFT code", "energy_above_hull_meV_per_atom": 36, "magnetic_order": "antiferromagnetic", "kind_of_order_is_decided_in_this_method": false}, "notes_on_the_results": {"notes": ["The remaining notes are on the crystal's structure and ground state.", "The magnetic order is undecided, since the lowest states are too close to rank with confidence. The spins lie 7.4 Å or more apart and hardly couple, so they would be paramagnetic at all but the lowest temperatures.", "The ground state's band edges weren't searched for again with spin–orbit coupling, so its gap with that may be too wide."]}, "run_times": {"this_property": ["Our DFT code, r²SCAN+U+rVV10 single point with density of states, 2 runs (20 atoms, 4×4×4 k-mesh, 9×9×9 k-mesh for the density of states, spin-polarised): 8.8 to 11 min each on 16 vCPUs (Intel Xeon).", "Of these, the runs added for the analysis of the shells (methods run: r²SCAN+U+rVV10) used 2.3 vCPU-hours.", "Of these, the runs added for the analysis of the band edges (methods run: r²SCAN+U+rVV10) used 2.9 vCPU-hours.", "A calculation may also rest on runs that weren't added for it."]}}